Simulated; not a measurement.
{"subject": "Diffusion of one W adatom at an A step (with a square microfacet) of Cu(111)", "series": ["Adatoms at an A step (with a square microfacet) of Cu(111), in which the adatom changes", "W adatoms at an A step (with a square microfacet) of metals' close-packed faces, in which the substrate's metal changes"], "substrate": "The cell has Cu₈₀ and one adatom, in 10.07 × 10.38 Å at 90°, and is 23.7 Å high. It was cut from the fcc crystal (a = 3.561 Å in r²SCAN+rVV10), with close-packed rows along x, and its lowest 40 atoms are held. The slab is the vicinal (3 2 2) face, whose straight steps have no kinks and lie only four or five rows apart. The clean slab was relaxed in each semilocal method, also from one random shake, which found nothing lower by over 0.02 eV. No other reconstruction was tried, whatever the real face does.", "method": {"r²SCAN+rVV10": "Plane-wave PAW in the DFT code, with a cutoff of 450 eV (the middle of a smooth one), 3 × 3 k-points centred on Γ, Gaussian smearing of 0.15 eV extrapolated to zero, and a dipole correction. Spin is collinear, with a free moment. Each site and saddle is converged to 0.03 eV/Å on DFT's own forces, and each saddle's DFT curvature along its path is negative or nearly zero, unless a doubt says otherwise. Forces had an SCF tolerance of 1e-6 eV an atom, which is looser than the default. Each energy had the default, and the program's search for lower electronic states.", "PBEsol": "Converged in the same way at its own lattice constant (+0.1%), with a cutoff of 420 eV. Its points began at r²SCAN+rVV10's, and it had no search of its own for other sites or paths.", "RPBE": "Converged in the same way at its own lattice constant (+3.2%), with a cutoff of 420 eV. Its points began at r²SCAN+rVV10's, and it had no search of its own for other sites or paths.", "search": "The learned potential PET-MAD-S v1.6.0 and then PET-OMat-S v1.0.0, corrected to this case's 56 r²SCAN+rVV10 points, proposed the structures. From 18 unlike places it found 5 sites and traced 6 paths between sites, and 2 exchanges with one surface atom, of which DFT followed the lowest if it came within about 0.6 eV of the hops. Every energy here is DFT's, but which sites a saddle joins, and the stability of each point in other directions, rest on that corrected potential.", "left_out": "The energies have no zero-point or thermal part, and no spin–orbit coupling. The cell is neutral, and the surface has no defects but those named."}, "known_errors": ["Against 5 measured barriers along steps, r²SCAN+rVV10's median error is 35% (0.27 eV), and against 10 measured Ehrlich–Schwoebel barriers it is 0.15 eV (120% of their mean size), with 0.68 eV the worst. PBEsol's are 39% and 136%, and RPBE's 30% and 98%. Always guessing the median measured value would err by 18% and 0.05 eV (44%), so both miss our marks. It was noticed afterwards that one measured descent probably counts from a trap at the step's brink. Counted so, r²SCAN+rVV10's median error falls to 0.10 eV (85%), which still misses. Real steps have kinks, at which descent can be easier. On flat faces, mostly of metals, r²SCAN+rVV10's barriers have a median error of 26% against 87 measurements, which misses our mark of 20%.", "Against 26 measured adsorption energies of metal atoms, nearly all on metals, r²SCAN+rVV10's median error is 26% (0.53 eV; always guessing the measured median gives 15%), and it binds too strongly in 21. That misses our mark of 10%.", "A harder search from other starts, begun on another potential, was made for 7 random cases of this sort (1 slower one had not ended, and may do worse). It changed none of 27 barriers by over 0.03 eV, and 1 more had a value in only one of the searches. Rearranged structures are only met by chance, and it met one over 0.1 eV below the usual search's lowest in none of those cases.", "In 4 random cases at steps, one more layer with a finer k-mesh and more vacuum changed barriers by a mean of 0.02 eV (4% of their mean size) and at most 0.05 eV, and adsorption energies by a mean of 0.01 eV (1% or less of their mean size) and at most 0.01 eV. It changed one case's Ehrlich–Schwoebel barriers by more, from +0.09 to -0.06 eV by a hop, and from -0.07 to -0.16 by exchange. Wider terraces weren't tried. "], "meanings": "An adsorption energy is from the clean slab and the free atom, and is negative where the atom binds. The terrace's hop runs along the step, between the first and second rows behind the edge's own. A barrier for descending counts from the lowest site at the brink, or from the terrace's if the brink has none. An Ehrlich–Schwoebel barrier is the descent's saddle less that of the terrace's hop. In an exchange the adatom takes the place of an atom of the edge, and pushes it out to the step's foot. Exchange on the terrace and along the foot isn't covered, though on some (100) faces it is the terrace's easier move.", "doubts": ["Some of these results are doubtful; see the notes after them."], "energies_eV": {"barrier for hopping on the terrace": {"r²SCAN+rVV10": 0.077, "PBEsol": 0.084, "RPBE": 0.073}, "barrier for hopping along the step's foot": {"r²SCAN+rVV10": 0.38, "PBEsol": 0.445, "RPBE": 0.388}, "barrier for descending by a hop": {"r²SCAN+rVV10": 0.773, "PBEsol": 0.987, "RPBE": 0.724}, "Ehrlich–Schwoebel barrier, by a hop": {"r²SCAN+rVV10": 0.708, "PBEsol": 0.861, "RPBE": 0.613}, "barrier for descending by exchange": {"r²SCAN+rVV10": 0.054, "PBEsol": 0.013, "RPBE": 0.03}, "Ehrlich–Schwoebel barrier, by exchange": {"r²SCAN+rVV10": -0.012, "PBEsol": -0.113, "RPBE": -0.081}, "energy at the step's foot, from the terrace": {"r²SCAN+rVV10": -1.11, "PBEsol": -1.288, "RPBE": -0.976}, "adsorption energy at the step's foot": {"r²SCAN+rVV10": -4.338, "PBEsol": -5.009, "RPBE": -3.67}, "adsorption energy in the rearranged structure": {"r²SCAN+rVV10": -5.067}}, "agreement_between_methods": ["The barrier for hopping along the step's foot spans 0.065 eV among these 3 methods, or 16% of their mean size.", "The adsorption energy at the step's foot spans 1.339 eV among these 3 methods, or 31% of their mean size.", "Of descent by a hop and descent by exchange, descent by exchange is lower in r²SCAN+rVV10, PBEsol and RPBE.", "They agree on the sign of each energy that more than one of them gives."], "rates_per_second": {"about": "At 25, 100, 250 and 400 °C, for crossing one copy of that saddle from the site that its barrier counts from, by transition-state theory with no tunnelling or recrossing. Every method takes r²SCAN+rVV10's prefactors, which treat the adatom alone, on a held slab, as a quantum harmonic oscillator. The prefactors haven't been checked against measurements, and an error of 0.1 eV in a barrier changes a rate 49-fold at 25 °C and 5.6-fold at 400 °C.", "hopping on the terrace": {"prefactor": "1.2e12, 1.2e12, 1.2e12, 1.2e12 (from vibrations of 0.9, 2.1 and 3.5 THz at the site, and 1.8 and 3.4 THz across the saddle)", "note": "The barrier is under 3 kT from 25 °C in r²SCAN+rVV10 and RPBE, and from 100 °C in PBEsol. The motion is then no longer by separate hops, and the rate is only a scale.", "r²SCAN+rVV10": "5.8e10, 1.1e11, 2.1e11, 3.1e11", "PBEsol": "4.4e10, 8.5e10, 1.8e11, 2.7e11", "RPBE": "6.8e10, 1.2e11, 2.3e11, 3.3e11", "fastest_over_slowest": "1.5, 1.4, 1.3, 1.2"}, "hopping along the step's foot": {"prefactor": "2.3e12, 2.3e12, 2.3e12, 2.3e12 (from vibrations of 2.2, 3.0 and 3.4 THz at the site, and 2.8 and 3.5 THz across the saddle)", "r²SCAN+rVV10": "8.6e5, 1.7e7, 5.0e8, 3.3e9", "PBEsol": "6.9e4, 2.2e6, 1.2e8, 1.1e9", "RPBE": "6.3e5, 1.3e7, 4.2e8, 2.8e9", "fastest_over_slowest": "13, 7.5, 4.2, 3.1"}, "descending by a hop": {"prefactor": "1.7e12, 1.7e12, 1.7e12, 1.7e12 (from vibrations of 1.3, 2.3 and 3.5 THz at the site, and 1.9 and 3.2 THz across the saddle)", "r²SCAN+rVV10": "1.5e-1, 6.1e1, 6.0e4, 2.7e6", "PBEsol": "3.5e-5, 7.9e-2, 5.2e2, 6.9e4", "RPBE": "9.8e-1, 2.8e2, 1.8e5, 6.4e6", "fastest_over_slowest": "2.8e4, 3.6e3, 3.4e2, 93"}, "descending by exchange": {"prefactor": "1.2e12, 1.2e12, 1.2e12, 1.2e12 (assumed to be that for hopping on the terrace, so these rates may be tenfold off or more)", "note": "The barrier is under 3 kT from 25 °C in r²SCAN+rVV10, PBEsol and RPBE. The motion is then no longer by separate hops, and the rate is only a scale.", "r²SCAN+rVV10": "1.4e11, 2.2e11, 3.5e11, 4.6e11", "PBEsol": "7.0e11, 7.8e11, 8.7e11, 9.3e11", "RPBE": "3.6e11, 4.6e11, 6.0e11, 6.9e11", "fastest_over_slowest": "4.9, 3.6, 2.5, 2"}}, "sites_and_saddles_in_r²SCAN+rVV10": {"terrace site": {"nearest_neighbours_A": "2 Cu at 2.43, 2 Cu at 2.74", "distance_beyond_the_edge's_row_A": -4.27, "height_over_the_edge's_row_A": 1.98, "most_displaced_atom_of_the_slab": "Cu, by 0.15 Å", "adatom's_Bader_charge_e": 0.28, "adatom's_Hirshfeld_moment_muB": 3.58, "cell's_moment_muB": 4.06, "change_in_the_work_function_eV": -0.48, "atoms_around_the_adatom_A": "W 0.00 0.00 0.00; Cu 1.37 -0.40 -1.97; Cu -1.37 -0.40 -1.97; Cu 0.00 -2.39 -1.33; Cu 0.00 1.70 -2.15; Cu 2.53 -2.48 -1.42; Cu -2.53 -2.48 -1.42; Cu 2.53 1.75 -2.27; Cu -2.53 1.75 -2.27; Cu 0.00 -0.08 -4.04"}, "saddle on the terrace": {"energy_over_the_terrace_site_eV": 0.077, "nearest_neighbours_A": "2 Cu at 2.46, 1 Cu at 2.53", "distance_beyond_the_edge's_row_A": -2.9, "height_over_the_edge's_row_A": 2.02, "most_displaced_atom_of_the_slab": "Cu, by 0.11 Å", "adatom's_Bader_charge_e": 0.27, "adatom's_Hirshfeld_moment_muB": 3.67, "cell's_moment_muB": 3.99, "change_in_the_work_function_eV": -0.53, "adatom's_rough_share_of_the_motion_along_the_path": 0.76, "atoms_around_the_adatom_A": "W 0.00 0.00 0.00; Cu -1.16 -1.22 -1.79; Cu 0.18 1.01 -2.24; Cu 1.45 -1.16 -1.72; Cu -2.32 0.94 -2.10; Cu 0.16 -3.21 -1.37; Cu 2.68 0.96 -2.14; Cu 0.17 -0.89 -3.91; Cu -1.09 3.08 -2.58; Cu -3.63 -1.17 -1.74"}, "site at the brink": {"energy_over_the_terrace_site_eV": 0.012, "nearest_neighbours_A": "1 Cu at 2.43, 1 Cu at 2.44, 1 Cu at 2.62, 1 Cu at 2.80", "distance_beyond_the_edge's_row_A": -1.04, "height_over_the_edge's_row_A": 1.9, "most_displaced_atom_of_the_slab": "Cu, by 0.28 Å", "adatom's_Bader_charge_e": 0.25, "adatom's_Hirshfeld_moment_muB": 3.48, "cell's_moment_muB": 3.83, "change_in_the_work_function_eV": -0.5, "atoms_around_the_adatom_A": "W 0.00 0.00 0.00; Cu -0.87 0.79 -2.13; Cu 0.53 -1.66 -1.70; Cu 1.66 0.65 -1.92; Cu -1.95 -1.30 -1.53; Cu 2.99 -1.40 -1.62; Cu 0.45 2.80 -2.41; Cu -3.34 0.71 -1.99; Cu -0.80 -1.21 -3.73"}, "saddle of the descent by a hop": {"energy_over_the_terrace_site_eV": 0.785, "nearest_neighbours_A": "2 Cu at 2.45", "distance_beyond_the_edge's_row_A": 1.04, "height_over_the_edge's_row_A": 1.78, "most_displaced_atom_of_the_slab": "Cu, by 0.04 Å", "adatom's_Bader_charge_e": 0.25, "adatom's_Hirshfeld_moment_muB": 4.2, "cell's_moment_muB": 4.44, "change_in_the_work_function_eV": -0.48, "adatom's_rough_share_of_the_motion_along_the_path": 0.86, "atoms_around_the_adatom_A": "W 0.00 0.00 0.00; Cu 1.30 0.67 -1.97; Cu -1.30 0.67 -1.96; Cu 0.00 2.75 -2.25; Cu 1.26 -1.28 -3.51; Cu -1.26 -1.28 -3.51; Cu 0.00 0.87 -4.04"}, "saddle of the descent by exchange": {"energy_over_the_terrace_site_eV": 0.065, "nearest_neighbours_A": "1 Cu at 2.40, 2 Cu at 2.48", "distance_beyond_the_edge's_row_A": -0.85, "height_over_the_edge's_row_A": 1.7, "most_displaced_atom_of_the_slab": "Cu, by 0.69 Å", "adatom's_Bader_charge_e": 0.29, "adatom's_Hirshfeld_moment_muB": 3.19, "cell's_moment_muB": 3.6, "change_in_the_work_function_eV": -0.4, "adatom's_rough_share_of_the_motion_along_the_path": 0.24, "atoms_around_the_adatom_A": "W 0.00 0.00 0.00; Cu -0.02 -1.86 -1.51; Cu 1.26 1.03 -1.87; Cu -1.27 1.03 -1.87; Cu 2.35 -1.06 -1.35; Cu -2.38 -1.06 -1.35; Cu -0.01 3.07 -2.26; Cu 1.23 -0.98 -3.54; Cu -1.25 -0.98 -3.54; Cu -0.01 1.18 -4.00"}, "site at the step's foot": {"energy_over_the_terrace_site_eV": -1.11, "nearest_neighbours_A": "3 Cu at 2.51, 2 Cu at 2.55", "distance_beyond_the_edge's_row_A": 2.27, "height_over_the_edge's_row_A": 0.04, "most_displaced_atom_of_the_slab": "Cu, by 0.08 Å", "adatom's_Bader_charge_e": 0.35, "adatom's_Hirshfeld_moment_muB": 2.84, "cell's_moment_muB": 3.43, "change_in_the_work_function_eV": -0.18, "atoms_around_the_adatom_A": "W 0.00 0.00 0.00; Cu 1.32 0.27 -2.12; Cu -1.32 0.27 -2.12; Cu 0.00 -1.87 -1.67; Cu 1.27 2.17 -0.44; Cu -1.27 2.17 -0.44; Cu 2.51 -1.85 -1.63; Cu -2.51 -1.85 -1.63; Cu 0.00 2.42 -2.56"}, "saddle along the step's foot": {"energy_over_the_terrace_site_eV": -0.73, "nearest_neighbours_A": "1 Cu at 2.40, 1 Cu at 2.52, 2 Cu at 2.58", "distance_beyond_the_edge's_row_A": 2.58, "height_over_the_edge's_row_A": 0.01, "most_displaced_atom_of_the_slab": "Cu, by 0.24 Å", "adatom's_Bader_charge_e": 0.35, "adatom's_Hirshfeld_moment_muB": 3.13, "cell's_moment_muB": 3.61, "change_in_the_work_function_eV": -0.21, "adatom's_rough_share_of_the_motion_along_the_path": 0.83, "atoms_around_the_adatom_A": "W 0.00 0.00 0.00; Cu 0.00 0.62 -2.32; Cu 0.00 2.47 -0.51; Cu 1.25 -1.55 -1.64; Cu -1.25 -1.55 -1.64; Cu 2.50 0.56 -2.03; Cu -2.50 0.56 -2.03; Cu 2.48 2.47 -0.47; Cu -2.48 2.47 -0.47; Cu 0.00 -3.67 -1.26; Cu 1.27 2.74 -2.60; Cu -1.27 2.74 -2.60; Cu 0.00 -1.24 -3.88"}, "rearranged structure": {"energy_over_the_terrace_site_eV": -1.839, "nearest_neighbours_A": "3 Cu at 2.52, 1 Cu at 2.53, 2 Cu at 2.55, 2 Cu at 2.57", "distance_beyond_the_edge's_row_A": 0.13, "height_over_the_edge's_row_A": 0.05, "most_displaced_atom_of_the_slab": "Cu, by 2.62 Å, with its neighbours 1 Cu at 2.38, 3 Cu at 2.47, 1 W at 2.52 Å", "adatom's_Bader_charge_e": 0.48, "adatom's_Hirshfeld_moment_muB": 1.34, "cell's_moment_muB": 1.63, "change_in_the_work_function_eV": 0.0, "atoms_around_the_adatom_A": "W 0.00 0.00 0.00; Cu 1.26 0.31 -2.16; Cu 0.00 -1.87 -1.69; Cu -1.38 -2.08 0.35; Cu -1.28 0.31 -2.15; Cu 2.54 0.14 -0.03; Cu -1.27 2.18 -0.38; Cu -2.57 0.06 0.01; Cu 1.25 2.21 -0.38; Cu 2.49 -1.82 -1.59; Cu -0.01 2.47 -2.55; Cu -2.60 -1.83 -1.69"}}, "clean_surface": {"work_function_eV": {"r²SCAN+rVV10": 4.75, "PBEsol": 4.77, "RPBE": 4.43}}, "free_atom": {"moment_muB": {"r²SCAN+rVV10": 6.0, "PBEsol": 6.0, "RPBE": 6.0}, "note": "Each is that method's lowest state, while the real atom has 4 unpaired electrons (by ASE's table)."}, "notes_on_the_results": {"doubts": ["The search met a structure in which the atom has gone beneath the surface, or displaced or reacted with its atoms, and which is 0.73 eV lower in r²SCAN+rVV10. So any barriers are those of a metastable adatom. In r²SCAN+rVV10 that structure is the exchange's end."]}, "run_times": ["r²SCAN+rVV10 relaxation of a bulk metal in the DFT code (1 atoms): 8 s on 8 vCPUs (AMD EPYC).", "r²SCAN+rVV10 relaxation of a clean slab (80 atoms): 405 s on 16 vCPUs (AMD EPYC).", "search for sites and paths on the learned potential PET-MAD-S v1.6.0 (81 atoms): 433 s on 8 vCPUs (Intel Xeon).", "r²SCAN+rVV10 single points that steer the search in the DFT code, 13 runs (81 atoms): 135 to 625 s each on 16 vCPUs (AMD EPYC, AMD EPYC 9755, Intel Xeon, Intel Xeon 6975P-C, Intel Xeon Platinum 8488C).", "search for sites and paths on the learned potential PET-OMat-S v1.0.0, corrected to the DFT points so far, 6 runs (81 atoms): 178 to 508 s each on 8 vCPUs (AMD EPYC).", "r²SCAN+rVV10 points that settle a minimum, and its search for lower states, in the DFT code, 5 runs (81 atoms): 438 to 1,378 s each on 16 vCPUs (AMD EPYC, Intel Xeon).", "r²SCAN+rVV10 points that settle a saddle, and its search for lower states, in the DFT code, 6 runs (81 atoms): 485 to 10,789 s each on 16 vCPUs (Intel Xeon, Intel Xeon Platinum 8488C).", "r²SCAN+rVV10 single point of a clean slab, with the search for lower states, in the DFT code (80 atoms): 380 s on 16 vCPUs (AMD EPYC).", "r²SCAN+rVV10 states of a free atom in the DFT code (1 atoms): 31 s on 8 vCPUs (AMD EPYC).", "r²SCAN+rVV10 single points for the adatom's vibrations in the DFT code, 6 runs (81 atoms): 593 to 1,570 s each on 16 vCPUs (AMD EPYC, Intel Xeon).", "PBEsol relaxation of a bulk metal in the DFT code (1 atoms): 7 s on 8 vCPUs (AMD EPYC).", "PBEsol relaxation of a clean slab, 2 runs (80 atoms): 28 to 211 s each on 16 vCPUs (AMD EPYC).", "PBEsol single point of a clean slab, with the search for lower states, in the DFT code (80 atoms): 246 s on 16 vCPUs (AMD EPYC).", "PBEsol states of a free atom in the DFT code (1 atoms): 13 s on 8 vCPUs (AMD EPYC).", "PBEsol points that settle a minimum, and its search for lower states, in the DFT code, 3 runs (81 atoms): 466 to 877 s each on 16 vCPUs (AMD EPYC, Intel Xeon).", "PBEsol points that settle a saddle, and its search for lower states, in the DFT code, 4 runs (81 atoms): 490 to 1,592 s each on 16 vCPUs (AMD EPYC, Intel Xeon).", "RPBE relaxation of a bulk metal in the DFT code (1 atoms): 6 s on 8 vCPUs (AMD EPYC).", "RPBE relaxation of a clean slab, 2 runs (80 atoms): 34 to 251 s each on 16 vCPUs (AMD EPYC).", "RPBE single point of a clean slab, with the search for lower states, in the DFT code (80 atoms): 239 s on 16 vCPUs (AMD EPYC).", "RPBE states of a free atom in the DFT code (1 atoms): 13 s on 8 vCPUs (AMD EPYC).", "RPBE points that settle a minimum, and its search for lower states, in the DFT code, 3 runs (81 atoms): 288 to 1,195 s each on 16 vCPUs (AMD EPYC, Intel Xeon).", "RPBE points that settle a saddle, and its search for lower states, in the DFT code, 4 runs (81 atoms): 561 to 955 s each on 16 vCPUs (AMD EPYC, Intel Xeon)."]}